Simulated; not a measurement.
{"formula": "Ba2InNbO6", "space_group": "Fm-3m", "property": "effective masses", "method": {"name": "r²SCAN without spin–orbit coupling or phonons, as the bare bands' conductivity masses, averaged over each edge's carriers at 300 K", "program": "The DFT code and BoltzTraP2 26.3.1", "known_error": "In our tests against HSE06 with spin–orbit coupling, r²SCAN's mean masses were 8% off for the electrons of 12 semiconductors and 13% off for the holes of nine, which were mostly too light."}, "notes": ["The distance to the next band is the least at one k-point, among the states within 0.1 eV of the edge.", "The remaining notes are on the crystal's structure and ground state.", "In a wide-gap oxide of Ti, V, Nb, Ta, Mo or W, the gap in r²SCAN is typically 0 to 15% below the measured edge of absorption, by our tests."], "structure": {"cell": {"a": 8.307}, "sites": [["Ba", "8c", 0.25, 0.25, 0.25], ["In", "4a", 0, 0, 0], ["Nb", "4b", 0.5, 0.5, 0.5], ["O", "24e", 0.2603, 0, 0]], "relaxed_in": "r²SCAN", "starting_structure": "a calculated one from the Materials Project"}, "values": {"electron_mass_mₑ": 2.5, "electron_density_of_states_mass_mₑ": 6.3, "effective_density_of_conduction_states_at_300_K_per_cm3": 3.9e+20, "conduction_bottom_at": "X", "distance_to_the_next_conduction_band_eV": 0.15, "hole_mass_mₑ": 2.1, "hole_density_of_states_mass_mₑ": 7.1, "effective_density_of_valence_states_at_300_K_per_cm3": 4.8e+20, "valence_top_at": "Γ", "distance_to_the_next_valence_band_eV": 0.0}, "ground_state": {"method": "r²SCAN", "program": "dft", "energy_above_hull_meV_per_atom": 0, "magnetic_order": "none"}, "notes_on_the_results": {"notes": ["Three bands meet at the valence top."]}, "run_times": {"this_property": ["r²SCAN single point with band energies, 2 runs (10 atoms, 4×4×4 k-mesh): 5 s (bands at 20 k-points) and 9 s (bands at 112 k-points) on 4 vCPUs.", "r²SCAN single point with band energies, 3 runs (10 atoms, 4×4×4 k-mesh): from 6 s (bands at 249 k-points) to 10 s (bands at 320 k-points) on 16 vCPUs, summing to 22 s.", "BoltzTraP2, band interpolation and Boltzmann transport (10 atoms, 9 bands, 353 irreducible k-points): 9 s on 4 vCPUs (AMD EPYC).", "Together these used 7.4 vCPU-minutes."]}}